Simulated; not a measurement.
{"formula": "Cs3TaTe4", "space_group": "I-43m", "property": "refractive index and optical absorption", "method": {"name": "r²SCAN+rVV10 by independent particles, moved to HSE06's gap, without excitons, local fields, phonons or spin–orbit coupling", "program": "dft", "known_error": "In our tests on 54 crystals with direct gaps over 1.2 eV, it missed the refractive index measured below the gap by 3% on average, while Abbe numbers were about a quarter too high, and absorption near the edge was often only half the measured."}, "notes": ["The onsets share the error of HSE06's gap. In our tests on 150 semiconductors to which it gave 1 to 4 eV, HSE06 missed the measured gap by 0.3 eV on average, and was up to about 1 eV too narrow in ionic ones.", "The remaining notes are on the crystal's structure and ground state.", "The gap in r²SCAN+rVV10 is typically 20 to 30% too narrow, by our tests.", "With spin–orbit coupling a gap in r²SCAN+rVV10 is usually too narrow, so it needn't be nearer the real one than the gap without."], "caution": "Some of these results are doubtful; see the notes after them.", "structure": {"cell": {"a": 9.079}, "sites": [["Cs", "6b", 0, 0.5, 0.5], ["Ta", "2a", 0, 0, 0], ["Te", "8c", 0.1667, 0.1667, 0.1667]], "relaxed_in": "r²SCAN+rVV10", "starting_structure": "a calculated one, made by putting other elements into a structure from the Materials Project or the Crystallography Open Database and relaxing it with the learned potential PET-OMat"}, "values": {"refractive_index_at_long_wavelengths": 2.25, "electronic_permittivity": 5.06, "refractive_index_at_589_nm": 2.61, "abbe_number": null, "onset_of_direct_absorption_at_1_per_μm_eV": 2.22, "onset_above_band_gap_eV": 0.0, "onset_of_direct_absorption_at_10_per_μm_eV": 2.61, "direct_absorption_at_589_nm_per_μm": 0, "efficiency_of_an_ideal_solar_cell_0.5_μm_thick_by_direct_absorption_percent": 17.9}, "ground_state": {"method": "r²SCAN+rVV10", "program": "dft", "energy_above_hull_meV_per_atom": 62, "magnetic_order": "none"}, "notes_on_the_results": {"notes": ["Every transition is moved up by 0.43 eV, which makes the least direct gap 2.22 eV, as in HSE06. That is also its band gap.", "The transition across r²SCAN+rVV10's least direct gap, at H, is allowed: its Kane energy 2|p|²/m is 1.12 eV, as a mean over polarisations. Several states lie at each end, and the Kane energy is summed over those at one end.", "Up to 9 eV, the mean ε₂, smoothed by 0.1 eV, has 6 peaks, of which the lowest in energy and the most prominent are 5.3 at 3.1 eV, 7.4 at 3.7 eV, 4.5 at 4.3 eV and 10 at 6.2 eV.", "The index rises by 0.3349 from 656 to 486 nm, for an Abbe number of 4.8, which doesn't count, since the crystal absorbs at or near those wavelengths.", "Sunlight (AM1.5G) offers 10.3 mA/cm² above the band gap of 2.22 eV, of which a film 500 nm thick on a mirror, with no reflection at its front, absorbs 10.1. With only the radiative loss of a perfect absorber with that gap, a film's efficiency would be 17.9%.", "Spin–orbit coupling, which is left out, narrows the least direct gap by 0.17 eV, and may move the onsets by as much. The absorption at 589 nm could then be much stronger.", "The remaining notes are on the crystal's structure and ground state.", "The crystal lies 62 meV per atom above another structure of this formula, one built by analogy with a form of Cs₃TaO₄, in space group Pnma."]}, "run_times": {"this_property": ["HSE06 single point with band energies (8 atoms, 3×3×3 k-mesh, bands at 3 k-points): 22 s on 16 vCPUs (Intel Xeon).", "r²SCAN+rVV10 single point with independent-particle optics (8 atoms, 4×4×4 k-mesh, 119 bands, k·p interpolation between the k-points): 59 s on 4 vCPUs (Intel Xeon).", "r²SCAN+rVV10 single point with independent-particle optics (8 atoms, 4×4×4 k-mesh, 1 k-point for the optics, 25 empty bands): 49 s on 4 vCPUs (Intel Xeon).", "Together these used 13 vCPU-minutes."]}}